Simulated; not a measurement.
{"formula": "Sc2(SeO3)3·3H2O", "space_group": "R3c", "property": "dielectric response", "method": {"name": "r²SCAN perturbation theory, at 0 K", "program": "dft", "known_error": "In our tests against measurements, in r²SCAN, electronic permittivities under 5, in transition metals' compounds, were typically 10% off (4 crystals), and static ones under 20 were 4% off (85, mostly measured at room temperature), but no tested crystal was molecular or hydrogen-bonded."}, "notes": ["Harmonic stretches of bonds to H lie several per cent above the real ones.", "Any group that turns in the real crystal, and would add to the static permittivity, is held here in one orientation.", "The indices and the reflectance, at normal incidence, hold well below the gap and above the vibrations, and the polarisability is by Clausius and Mossotti's relation. A single permittivity is a mean over directions, and the single index and the reflectance follow from the mean electronic permittivity. The principal indices are listed lowest first, and the birefringence is their spread.", "Tensors have x along a and y in the plane of a and b, and a Born tensor is that of the atom at its site's listed position, with a row for each direction of the field. An element's sites are numbered in the structure's order.", "The listed frequencies are harmonic, at Γ and transverse, with each degenerate set given once. Stability away from Γ wasn't calculated.", "The static permittivity is for a cell that keeps its shape, so it leaves out any part from a piezoelectric strain.", "The remaining notes are on the crystal's structure and ground state.", "The gap in r²SCAN is typically 20 to 30% too narrow, by our tests."], "values": {"static_permittivity": 7.38, "electronic_permittivity": 2.98, "ionic_permittivity": 4.4, "refractive_index": 1.73, "principal_refractive_indices": [1.712, 1.712, 1.757], "birefringence": 0.045, "reflectance_below_the_gap": 0.071, "electronic_polarisability_Å3_per_formula_unit": 26.7, "static_permittivity_tensor": [[7.15, 0, 0], [0, 7.15, 0], [0, 0, 7.85]], "electronic_permittivity_tensor": [[2.93, 0, 0], [0, 2.93, 0], [0, 0, 3.09]], "born_charges_e": [{"site": "Sc1", "mean": 3.87, "tensor": [[3.72, -0.29, 0], [0.29, 3.72, 0], [0, 0, 4.16]]}, {"site": "Sc2", "mean": 4.31, "tensor": [[4.39, -0.66, 0], [0.66, 4.39, 0], [0, 0, 4.13]]}, {"site": "H1", "mean": 0.61, "tensor": [[0.53, 0.26, -0.09], [0.42, 1.0, -0.18], [0.04, 0.04, 0.31]]}, {"site": "H2", "mean": 0.55, "tensor": [[0.38, 0.02, -0.03], [0.08, 0.37, -0.12], [-0.14, 0.01, 0.89]]}, {"site": "Se", "mean": 2.69, "tensor": [[1.41, -0.06, 0.06], [0.08, 3.61, -0.06], [-0.01, 0.45, 3.04]]}, {"site": "O1", "mean": -1.21, "tensor": [[-0.9, 0.3, -0.02], [0.17, -1.39, 0.28], [0, 0.39, -1.35]]}, {"site": "O2", "mean": -1.93, "tensor": [[-1.28, -0.06, 0.01], [-0.62, -3.14, -0.43], [0.05, -0.7, -1.39]]}, {"site": "O3", "mean": -1.67, "tensor": [[-0.86, -0.01, -0.04], [0.21, -2.12, 1.11], [-0.46, 0.9, -2.02]]}, {"site": "O4", "mean": -1.76, "tensor": [[-1.05, 0.02, 0.09], [0.31, -1.98, -1.01], [0.63, -1.0, -2.25]]}], "infrared_active_frequencies_cm-1": [49, 60, 60, 77, 94, 97, 98, 111, 120, 120, 133, 134, 153, 161, 175, 175, 178, 187, 209, 216, 227, 250, 259, 261, 269, 299, 316, 341, 355, 367, 371, 381, 390, 413, 445, 454, 458, 461, 462, 481, 503, 508, 523, 641, 645, 645, 685, 690, 699, 705, 720, 724, 728, 733, 804, 844, 859, 863, 1644, 1647, 1654, 3380, 3384, 3392, 3634, 3636, 3642], "permittivity_that_each_adds": [0.0, 0.0, 0.01, 0.08, 0.02, 0.03, 0.19, 0.23, 0.06, 0.06, 0.11, 0.01, 0.02, 0.04, 0.03, 0.02, 0.01, 0.01, 0.02, 0.01, 0.0, 0.03, 0.08, 0.57, 0.0, 0.02, 0.92, 0.26, 0.01, 0.0, 0.0, 0.17, 0.16, 0.03, 0.03, 0.16, 0.02, 0.0, 0.02, 0.02, 0.04, 0.0, 0.17, 0.03, 0.0, 0.03, 0.11, 0.11, 0.0, 0.12, 0.01, 0.09, 0.04, 0.0, 0.12, 0.02, 0.0, 0.01, 0.0, 0.01, 0.0, 0.01, 0.01, 0.0, 0.0, 0.01, 0.0], "other_optical_frequencies_cm-1": [67, 73, 95, 127, 132, 177, 204, 264, 284, 341, 381, 413, 468, 502, 515, 665, 709, 782, 821, 876, 1657, 3409, 3644], "highest_polar_longitudinal_frequency_cm-1": 3654}, "structure": {"cell": {"a": 9.664, "c": 20.813}, "sites": [["Sc", "6a", 0, 0, 0], ["Sc", "6a", 0, 0, 0.2358], ["H", "18b", 0.0307, 0.4457, 0.1075], ["H", "18b", 0.1199, 0.2038, 0.3912], ["Se", "18b", 0.1636, 0.3871, 0.2835], ["O", "18b", 0.0641, 0.1955, 0.4311], ["O", "18b", 0.05, 0.2058, 0.7898], ["O", "18b", 0.1845, 0.4694, 0.7187], ["O", "18b", 0.182, 0.4759, 0.8446]], "relaxed_in": "r²SCAN", "starting_structure": "a measured one from the Crystallography Open Database"}, "ground_state": {"method": "r²SCAN", "program": "dft", "energy_above_hull_meV_per_atom": 0, "magnetic_order": "none"}, "notes_on_the_results": {"notes": ["Of the 4.40 that the ions add to the mean permittivity, 0.92 comes from the vibration at 316 cm⁻¹ (kinetic energy 77% O and 20% Sc) and 0.57 from that at 261 cm⁻¹ (51% O and 36% Sc). The lowest vibration that adds 0.1 or more is at 98 cm⁻¹ (69% O and 18% Se), and adds 0.19. The polar vibrations' mean frequency, weighted by what each adds and taken over inverse squares, is 217 cm⁻¹. That leaves out those under 94 cm⁻¹, which together add only 0.10.", "The lowest optical vibration's kinetic energy is 73% O and 17% Se, and the highest one's 94% H."]}, "run_times": {"this_property": ["r²SCAN DFPT Γ-point phonons, permittivity and Born charges with their ground state (46 atoms, 3×3×3 k-mesh, further k-points of its own for the field's response): 80 s on 16 vCPUs (AMD EPYC)."]}}